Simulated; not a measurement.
{"formula": "CrMn2GaC", "space_group": "P4/mmm", "property": "altermagnetism and spin splitting", "method": {"name": "r²SCAN", "program": "dft", "known_error": "Its classing of a given order agreed with a second analysis for all 137 antiferromagnets in our tests, so it is as sure as the calculated order and structure."}, "notes": ["In the calculated order, spins are opposed in half of the Mn–Mn pairs at 2.80 Å and in all at 3.87 Å. The real crystal's pattern can be another.", "The remaining notes are on the crystal's structure and ground state.", "r²SCAN puts the magnetic metals Cr, Fe and Co too low in energy beside many of their compounds, so one that has been made can seem unstable, most of all where that element is among its competing phases.", "r²SCAN can give a metal moments that are too large, or that the real one lacks, and can choose the wrong order."], "caution": "The crystal's structure or ground state is in some doubt; see the notes after the results.", "values": {"is_altermagnet": false, "largest_spin_moment_within_a_sphere_μB": 2.95, "best_other_order_less_best_altermagnet_meV_per_magnetic_atom": -171}, "structure": {"cell": {"a": 3.961, "c": 3.872}, "sites": [["Cr", "1a", 0, 0, 0], ["Mn", "2e", 0, 0.5, 0.5], ["Ga", "1c", 0.5, 0.5, 0], ["C", "1b", 0, 0, 0.5]], "relaxed_in": "r²SCAN", "starting_structure": "a calculated one, made by putting other elements into a structure from the Materials Project or the Crystallography Open Database and relaxing it with the learned potential PET-OMat"}, "ground_state": {"method": "r²SCAN", "program": "dft", "energy_above_hull_meV_per_atom": 11, "magnetic_order": "antiferromagnetic"}, "notes_on_the_results": {"notes": ["It isn't an altermagnet, since a translation takes one spin's atoms to the other's, which makes the two spins' bands the same at every k-point. Of the orders that were searched, the best altermagnet lies 171 meV per Mn higher. That compares the best order of each sort on the structure and k-points of the search's rougher runs, and so leaves out what each gains by relaxing.", "The remaining notes are on the crystal's structure and ground state.", "The crystal's relaxation began in space group P4/mbm with 10 atoms in the primitive cell, and ended within 0.03 Å of the higher symmetry of space group P4/mmm.", "In its magnetic order, a distortion strains the crystal by up to 1.9%, which is averaged out in the structure that is given."]}}